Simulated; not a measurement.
{"formula": "NpSe4Br6", "space_group": "P-1", "property": "Bader charges", "method": {"name": "r²SCAN+rVV10, with Bader's analysis of the density", "program": "our DFT code", "known_error": "In our tests on over 100 crystals, our DFT code's and VASP's mean charges of an element differed by 0.01 e in the median, and by about 0.3 e at most, in perchlorates, where our DFT code's match a calculation with all the electrons."}, "notes": ["A Bader charge is not an oxidation state: in a salt it's usually smaller, and in an alloy it also counts how the atoms share the space.", "Our own script averages the atoms' charges, and gives any maximum of the density on a bond between two like atoms of a non-metal or metalloid to those atoms.", "The values leave out spin–orbit coupling.", "The remaining notes are on the crystal's structure and ground state.", "A partly filled 5f shell has several states in r²SCAN, and a calculation can end in one that is up to 0.1 eV per atom above the lowest, with another gap and another ranking of the magnetic orders.", "The ground state's moments on neptunium are the spins alone, without the orbital moments that spin–orbit coupling brings. The real moments on neptunium, and their order, may be quite different, or they may vanish.", "r²SCAN puts the filled 5f levels of neptunium too high and the empty ones too low, so the real gap may be much wider than r²SCAN's, as it was by 1.5 to 2 eV in our tests of three dioxides.", "r²SCAN+rVV10 can choose the wrong magnetic order, or give one to a crystal that really has none."], "caution": "The crystal's structure or ground state is in some doubt; see the notes after the results.", "values": {"mean_charges_e": {"Np": 2.13, "Se": 0.27, "Br": -0.54}, "mean_basin_volumes_Å3": {"Np": 19.5, "Se": 26.6, "Br": 37.3}}, "structure": {"cell": {"a": 7.002, "b": 6.764, "c": 7.704, "alpha": 99.78, "beta": 92.98, "gamma": 99.96}, "sites": [["Np", "1a", 0, 0, 0], ["Se", "2i", 0.2878, 0.37, 0.5289], ["Se", "2i", 0.4584, 0.6978, 0.6395], ["Br", "2i", 0.0659, 0.6344, 0.8122], ["Br", "2i", 0.1758, 0.9238, 0.3107], ["Br", "2i", 0.3511, 0.1939, 0.9223]], "relaxed_in": "r²SCAN+rVV10", "starting_structure": "a guess, made by putting other elements into another crystal's structure, and relaxing or resizing it with learned potentials"}, "ground_state": {"method": "r²SCAN+rVV10", "program": "our DFT code", "energy_above_hull_meV_per_atom": 0, "magnetic_order": "ferromagnetic", "kind_of_order_is_decided_in_this_method": false}, "notes_on_the_results": {"notes": ["The remaining notes are on the crystal's structure and ground state.", "The crystal's relaxation moved far from the starting structure.", "The magnetic order is undecided, since the lowest states are too close to rank with confidence.", "The gap depends on the order: in r²SCAN+rVV10 and on the same k-points, another state, with opposed spins and no net moment, has a gap that is 0.14 eV wider."]}, "run_times": {"this_property": ["Our DFT code, r²SCAN+rVV10 single point with Bader charges (11 atoms, 120 k-points, spin-polarised): 1.9 min on 16 vCPUs (Intel Xeon)."]}}